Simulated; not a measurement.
{"formula": "HfTaMo14", "space_group": "Cmmm", "property": "optical response and colour of a metal", "method": {"name": "r²SCAN", "program": "dft", "known_error": "In our tests on 21 metals, its reflectance near 633 nm missed the measured one by 4 percentage points in the median, but by 19 to 28 in copper, TiN and AuAl₂, and in an earlier test by 38 in VN."}, "notes": ["The spectrum is that of independent particles, without local fields or spin–orbit coupling. The free electrons' damping isn't calculated, but taken as 0.1 eV. The transitions between bands are smeared by 0.1 eV, and their lifetimes, which would smooth peaks and dips, are left out.", "A reflectance is a flat surface's at normal incidence, and the colour is that of its mirror reflection in daylight. They and ε are means over polarisations. The film is free-standing and has that mean ε, and the sunlight is AM1.5G. The sphere is far smaller than the wavelength, and a value for a range is a mean over photon energy.", "The lowest plasmon is taken as the first energy at which ε₁ rises through zero with an ε₂ under 2, or under 5 if that zero is sharp. The strongest peak of energy loss can lie far higher. Over 8 eV ε₁ often grazes zero, so the plasmon can be many eV wide, and another zero could have counted. Its energy hasn't been tested against measurement."], "structure": {"cell": {"a": 6.346, "b": 8.987, "c": 8.989}, "sites": [["Hf", "2a", 0, 0, 0], ["Ta", "2b", 0.5, 0, 0], ["Mo", "2c", 0.5, 0, 0.5], ["Mo", "2d", 0, 0, 0.5], ["Mo", "4e", 0.25, 0.25, 0], ["Mo", "4f", 0.25, 0.25, 0.5], ["Mo", "8n", 0, 0.2502, 0.2521], ["Mo", "8o", 0.2516, 0, 0.2581]], "relaxed_in": "r²SCAN", "starting_structure": "a calculated one from the Alexandria database"}, "values": {"unscreened_plasma_energy_of_free_electrons_eV": 7.03, "least_unscreened_plasma_energy_over_polarisations_eV": 6.69, "polarisation_of_plasmon_and_onset": "none, as they are those of the mean ε", "lowest_plasmon_eV": 11.12, "interband_onset_eV": null, "reflectance_percent": {"450 nm": 59, "550 nm": 59, "633 nm": 60, "650 nm": 61}, "permittivity_at_633_nm": {"ε1": -1.4, "ε2": 29}, "interband_ε2": {"0.5 eV": 51, "0.75 eV": 33, "1 eV": 34, "1.25 eV": 37, "1.5 eV": 33, "2 eV": 28, "3 eV": 23, "5 eV": 17}, "plasmonic_quality_−ε1/ε2_at_633_nm": 0.05, "colour_CIELAB": {"L*": 81, "a*": 1, "b*": 0, "C*": 1}, "sunlight_absorbed_by_an_opaque_piece_percent": 34, "daylight_through_a_10_nm_film_percent": 14, "width_of_hyperbolic_range_eV": 0.0, "absorption_of_a_small_sphere_in_water_um2_per_um3": {"400 to 700 nm": 9.6, "700 to 1350 nm": 3.8}, "mean_interband_ε2_from_800_to_2500_nm": 36}, "ground_state": {"method": "r²SCAN", "program": "dft", "energy_above_hull_meV_per_atom": 18, "magnetic_order": "none"}, "notes_on_the_results": {"notes": ["The free electrons' plasma energy is 7.03 eV (7.2 along a, 7.1 along b and 6.7 along c). The mean ε₁ first rises through zero at 2.11 eV, but with an ε₂ of 29 that is too damped to count as a plasmon. The lowest zero that is sharp, or has little loss, is the plasmon at 11.12 eV.", "The mean ε₂ of the transitions between bands is already over 1 at 0.3 eV, the lowest energy that is looked at, so no onset is given. A clear window, in which it stays under 1 just above the plasmon, is looked for only where the plasmon lies under 5 eV.", "The absorption of a small sphere of it in water has no strong, clear peak between 0.5 and 5 eV, but rises to 27 μm² per μm³ by 5 eV. The sphere's plasmon needs ε₁ near −3.5 and a small ε₂.", "From 2.00 eV to 2.55 eV, ε₁ is negative for one polarisation and positive for another, and that is the widest of several such stretches. But to count as hyperbolic it has to be larger in size than ε₂ in both, and no such range is 0.05 eV wide. Within that stretch it comes nearest at 2.45 eV, where ε is −1.3 + 30i along a, 1.3 + 28i along b and −0.22 + 30i along c."]}, "run_times": {"this_property": ["r²SCAN single point with independent-particle optics (16 atoms, 256 k-points, 279 bands, k·p interpolation between the k-points): 4.0 min on 16 vCPUs (Intel Xeon)."]}}